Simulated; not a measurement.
{"formula": "Na3FeB4O9", "space_group": "P2_1/m", "property": "relaxed structure and formation energy", "method": {"name": "r²SCAN+U (U = 2.5 eV on Fe)", "program": "dft", "known_error": "On oxides and halides with a U in our tests, it missed measured formation enthalpies by 0.03 eV per atom and volumes by 1% on average. Its competing phases and elements may have used any of our builds. Put on one zero, their energies agreed within 0.13 meV per atom in nine of ten, but about one magnetic run in fifty ended in another state."}, "notes": ["A learned potential took the relaxation's first steps, and DFT finished it. No distortion of lower symmetry was looked for, except any that an order of spins or orbitals brings, so the crystal may be unstable against one.", "The hull is built from a list of measured and predicted phases of these elements, in the same method. Most of those were relaxed by a learned potential and then loosely by DFT, which in a few left the potential's cell as it was.", "The energies of the metals with a U, and of O₂, F₂ and Cl₂, each have a shift that is fitted to measured formation enthalpies.", "A label such as Na1 counts that element's sites, in the structure's order.", "The formation energy is relative to bcc Na, Fe's fitted energy, α-rhombohedral B and O₂'s fitted energy.", "Our list of phases has no other structure of this formula, so none was compared.", "Its gap is called direct or indirect in the zone of the magnetic cell, which is twice as large as the crystal's primitive cell and folds its bands.", "In our tests on oxides, the gap in r²SCAN with a U missed measured ones by 0.5 eV on average, and was about as often too wide as too narrow.", "r²SCAN+U can choose the wrong magnetic order, or give one to a crystal that really has none."], "structure": {"cell": {"a": 6.222, "b": 8.763, "c": 6.838, "beta": 99.78}, "sites": [["Na", "2e", 0.0773, 0.25, 0.5035], ["Na", "4f", 0.2521, 0.5331, 0.824], ["Fe", "2e", 0.2857, 0.25, 0.1323], ["B", "2e", 0.4856, 0.25, 0.7756], ["B", "2e", 0.6247, 0.25, 0.4712], ["B", "4f", 0.251, 0.5469, 0.2817], ["O", "2e", 0.2852, 0.25, 0.8586], ["O", "2e", 0.4348, 0.25, 0.5623], ["O", "2e", 0.5755, 0.25, 0.2585], ["O", "4f", 0.132, 0.0819, 0.2199], ["O", "4f", 0.2337, 0.6119, 0.4612], ["O", "4f", 0.3819, 0.6093, 0.1585]], "relaxed_in": "r²SCAN+U (U = 2.5 eV on Fe)", "before_relaxation": {"source": "a guess, made by putting other elements into another crystal's structure, and relaxing or resizing it with learned potentials", "space_group": "P2_1/m", "cell": {"a": 6.232, "b": 8.752, "c": 6.857, "beta": 99.23}, "sites": [["Na", "2e", 0.0762, 0.25, 0.4989], ["Na", "4f", 0.2542, 0.5307, 0.8205], ["Fe", "2e", 0.2888, 0.25, 0.1368], ["B", "2e", 0.4894, 0.25, 0.782], ["B", "2e", 0.6263, 0.25, 0.4764], ["B", "4f", 0.2476, 0.5466, 0.2785], ["O", "2e", 0.2892, 0.25, 0.8659], ["O", "2e", 0.4367, 0.25, 0.5696], ["O", "2e", 0.575, 0.25, 0.2642], ["O", "4f", 0.1296, 0.0831, 0.2209], ["O", "4f", 0.2314, 0.6123, 0.4578], ["O", "4f", 0.3779, 0.6089, 0.1538]]}}, "values": {"formation_energy_eV_per_atom": -2.436, "energy_above_hull_meV_per_atom": 0, "band_gap_eV": 3.37, "gap_is_direct": true, "least_direct_gap_eV": 3.37, "density_g_per_cm3": 2.82, "volume_Å3_per_atom": 10.81, "magnetic_order": "antiferromagnetic", "kind_of_order_is_decided_in_this_method": true, "net_moment_μB_per_formula_unit": 0.0, "dimensions_of_bonding": 3, "is_polar": false, "nearest_neighbours_Å": {"B–O": 1.37, "Fe–O": 1.86, "Na–O": 2.19}, "neighbours": {"Na1": "6 O at 2.19 to 2.55 Å", "Na2": "6 O at 2.30 to 2.58 Å [1 more O at 3.10 Å]", "Fe": "4 O (1 at 1.86, 1 at 1.87 and 2 at 1.91 Å) [FeO₄ tetrahedron, angles 101 to 113°]", "B1 and B2": "4 O at 1.43 to 1.52 Å", "B3": "3 O (1 at 1.37 and 2 at 1.38 Å)", "O1": "1 B at 1.45 Å, 1 Fe at 1.87 Å (B–O–Fe 122°) and 3 Na (2 at 2.50 and 1 at 2.55 Å)", "O2": "2 B at 1.43 and 1.44 Å (113° apart) and 1 Na at 2.19 Å", "O3 and O4": "1 B at 1.38 to 1.43 Å, 1 Fe at 1.86 to 1.91 Å (B–O–Fe 117 to 120°) and 2 Na at 2.30 to 2.50 Å", "O5 and O6": "2 B at 1.37 to 1.52 Å (118 to 119° apart) and 2 Na at 2.33 to 2.58 Å"}, "shortest_distances_of_other_pairs_Å": {"Na–B": 2.79, "Na–Fe": 3.04, "Na–Na": 3.36}, "lowest_mixture_of_other_formulas": [{"formula": "NaBO2", "space_group": "R-3c", "share_of_atoms": 0.471, "formation_energy_eV_per_atom": -2.509, "structure_is_from": "the Materials Project"}, {"formula": "Na2B4O7", "space_group": "P-1", "share_of_atoms": 0.382, "formation_energy_eV_per_atom": -2.612, "structure_is_from": "the Materials Project"}, {"formula": "Fe2O3", "space_group": "R-3c", "share_of_atoms": 0.147, "formation_energy_eV_per_atom": -1.703, "structure_is_from": "the Materials Project"}], "energy_above_that_mixture_meV_per_atom": -6}, "notes_on_the_results": {"notes": ["Through its 6 O, Na1 shares edges with 2 Na, 1 Fe and 2 B, and corners with 2 Na (Na–O–Na 84°), 1 Fe and 5 B. Through its 6 O, Na2 shares edges with 2 Na and 2 B, and corners with 3 Na (Na–O–Na 84 to 167°), 3 Fe and 5 B. Through its 4 O, Fe shares an edge with 1 Na, and corners with 7 Na and 4 B. Through its 4 O, B1 shares edges with 3 Na, and corners with 2 Na, 1 Fe and 3 B (B–O–B 113 to 119°). Through its 4 O, B2 shares edges with 3 Na, and corners with 1 Na, 1 Fe and 3 B (B–O–B 113 to 118°). Through its 3 O, B3 shares corners with 6 Na, 1 Fe and 2 B (B–O–B 118 to 119°).", "The relaxed crystal is itself among the listed phases, one built by analogy with a form of Na₃GaB₄O₉.", "Occupations of the d shells' natural orbitals, out of 1 for each spin, with U = 2.5 eV on Fe: Fe, majority 1.00 × 2, 0.99 × 3 and minority 0.23, 0.20, 0.19, 0.14, 0.08."]}, "run_times": {"relaxation_and_ground_state": ["The learned potential PET-OMat, first guess at the structure, which DFT may not use (34 atoms): 8 s on 4 vCPUs (Intel Xeon).", "r²SCAN+U single point, 20 runs (spin-polarised): from 8 s (68 atoms, 18 k-points, light settings) to 33 s (68 atoms, 16 k-points, light settings) on 16 vCPUs, summing to 6.0 min.", "r²SCAN+U single point (34 atoms, 36 k-points, light settings): 20 s on 4 vCPUs (Intel Xeon).", "r²SCAN+U relaxation (34 atoms, 36 k-points, spin-polarised, 6 steps): 24 s on 16 vCPUs (Intel Xeon).", "r²SCAN+U single point with band energies, 2 runs (68 atoms, 60 k-points, spin-polarised): 53 s (bands at 10 k-points) and 2.5 min (bands at 62 k-points) on 16 vCPUs (Intel Xeon).", "Together these used 2.6 vCPU-hours."]}}